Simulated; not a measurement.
{"formula": "Co3W(PO4)6", "space_group": "P1", "property": "Bader charges", "method": {"name": "r²SCAN+U (U = 2.3 eV on Co and 3 eV on W), with Bader's analysis of the density", "program": "our DFT code", "known_error": "In our tests on over 100 crystals, our DFT code's and VASP's mean charges of an element differed by 0.01 e in the median, and by about 0.3 e at most, in perchlorates, where our DFT code's match a calculation with all the electrons."}, "notes": ["Sites are numbered by element in the order of the structure's list, and are given only where an element's atoms differ by 0.05 e or more.", "A Bader charge is not an oxidation state: in a salt it's usually smaller, and in an alloy it also counts how the atoms share the space.", "Our own script averages the atoms' charges, and gives any maximum of the density on a bond between two like atoms of a non-metal or metalloid to those atoms.", "Electrons between the atoms, as in an electride, count as an atom's unless the density has a maximum there.", "The values leave out spin–orbit coupling.", "The remaining notes are on the crystal's structure and ground state.", "r²SCAN+U can choose the wrong magnetic order, or give one to a crystal that really has none.", "With a U, an order of the d orbitals can distort a crystal far more than it really does."], "caution": "The crystal's structure or ground state is in some doubt; see the notes after the results.", "values": {"mean_charges_e": {"Co": 1.94, "W": 3.35, "P": 3.9, "O": -1.36}, "charges_of_unlike_sites_e": {"O1": -1.38, "O2": -1.35, "O3": -1.36, "O4": -1.32, "O5": -1.43, "O6": -1.38, "O7": -1.39, "O8": -1.34, "O9": -1.39, "O10": -1.35, "O11": -1.37, "O12": -1.35, "O13": -1.37, "O14": -1.36, "O15": -1.39, "O16": -1.33, "O17": -1.4, "O18": -1.34, "O19": -1.22, "O20": -1.37, "O21": -1.28, "O22": -1.37, "O23": -1.35, "O24": -1.38}, "mean_basin_volumes_Å3": {"Co": 7.2, "W": 8.4, "P": 2.8, "O": 15.9}}, "structure": {"cell": {"a": 8.41, "b": 8.426, "c": 8.687, "alpha": 89.92, "beta": 61.41, "gamma": 60.18}, "sites": [["Co", "1a", 0, 0, 0], ["Co", "1a", 0.0081, 0.4937, 0.4906], ["Co", "1a", 0.4323, 0.783, 0.3496], ["W", "1a", 0.4399, 0.279, 0.8412], ["P", "1a", 0.2108, 0.6778, 0.1789], ["P", "1a", 0.223, 0.6071, 0.664], ["P", "1a", 0.4996, 0.1069, 0.178], ["P", "1a", 0.5046, 0.8837, 0.6681], ["P", "1a", 0.9293, 0.3933, 0.1785], ["P", "1a", 0.9432, 0.1723, 0.6701], ["O", "1a", 0.0452, 0.6508, 0.3347], ["O", "1a", 0.0485, 0.6237, 0.6421], ["O", "1a", 0.0852, 0.871, 0.155], ["O", "1a", 0.107, 0.7612, 0.8398], ["O", "1a", 0.11, 0.9868, 0.5137], ["O", "1a", 0.1568, 0.3279, 0.9992], ["O", "1a", 0.2931, 0.9477, 0.8465], ["O", "1a", 0.333, 0.294, 0.336], ["O", "1a", 0.336, 0.5152, 0.9971], ["O", "1a", 0.3467, 0.4089, 0.6948], ["O", "1a", 0.3838, 0.6599, 0.2068], ["O", "1a", 0.4036, 0.6107, 0.5021], ["O", "1a", 0.4543, 0.954, 0.1961], ["O", "1a", 0.4828, 0.8931, 0.5029], ["O", "1a", 0.5236, 0.1493, 0.9956], ["O", "1a", 0.5459, 0.0446, 0.6912], ["O", "1a", 0.6899, 0.6925, 0.6437], ["O", "1a", 0.7151, 0.2437, 0.6979], ["O", "1a", 0.7156, 0.0341, 0.1612], ["O", "1a", 0.7611, 0.5918, 0.1936], ["O", "1a", 0.8746, 0.2505, 0.1598], ["O", "1a", 0.9146, 0.1442, 0.8531], ["O", "1a", 0.9575, 0.376, 0.339], ["O", "1a", 0.9787, 0.3333, 0.6403]], "relaxed_in": "r²SCAN+U (U = 2.3 eV on Co and 3 eV on W)", "starting_structure": "a calculated one from the Materials Project"}, "ground_state": {"method": "r²SCAN+U", "program": "our DFT code", "energy_above_hull_meV_per_atom": 117, "magnetic_order": "ferrimagnetic", "kind_of_order_is_decided_in_this_method": false}, "notes_on_the_results": {"notes": ["The basins leave out 4% of the cell, where the density is under 0.001 electrons per bohr³.", "The remaining notes are on the crystal's structure and ground state.", "The crystal's relaxation began in space group R3 with 34 atoms in the primitive cell, and didn't keep that symmetry.", "The crystal comes out as a metal with its U, which suits insulators: a U favours moments, and an order of charges or orbitals that would open a gap can be missed."]}, "run_times": {"this_property": ["Our DFT code, r²SCAN+U single point with Bader charges (34 atoms, 6×6×6 k-mesh, spin-polarised): 8.0 min on 16 vCPUs (AMD EPYC)."]}}